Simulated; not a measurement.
{"formula": "SrY2In2", "space_group": "P4/mbm", "property": "magnetic ground state among collinear orders", "method": {"name": "r²SCAN", "program": "dft", "known_error": "On metals with no moment on V to Ni or in an f shell in our tests, it told rightly whether a magnet has a net moment or is an antiferromagnet in 4 of 7, gave moments to 7 of 18 that have no magnetic order, and made weak magnets' moments several times too large. Its competing phases and elements may have used any of our builds. Put on one zero, their energies agreed within 0.13 meV per atom in nine of ten, but about one magnetic run in fifty ended in another state."}, "notes": ["The moments are spins alone, and a site's is that within a sphere whose radius is about 0.4 of its atom's shortest bond.", "The polarisation is averaged over about 0.1 eV."], "caution": "Some of these results are doubtful; see the notes after them.", "values": {"magnetic_order": "ferromagnetic", "kind_of_order_is_decided_in_this_method": false, "net_moment_μB_per_formula_unit": 0.51, "magnetisation_T": 0.039, "site_moments_μB": {"Y": 0.14}, "spin_polarisation_at_fermi_level_percent": 23, "list_of_orders": [{"order": "parallel spins", "energy_meV_per_magnetic_atom": 0}, {"order": "no moments", "energy_meV_per_magnetic_atom": 5.4}]}, "structure": {"cell": {"a": 9.307, "c": 3.479}, "sites": [["Sr", "2a", 0, 0, 0], ["Y", "4g", 0.1255, 0.6255, 0], ["In", "4h", 0.3268, 0.8268, 0.5]], "relaxed_in": "r²SCAN", "starting_structure": "a calculated one from the Alexandria database"}, "ground_state": {"method": "r²SCAN", "program": "dft", "energy_above_hull_meV_per_atom": 110}, "notes_on_the_results": {"notes": ["By their coarse meshes of k-points, the list's energies can be several meV off.", "The magnetic order is undecided, since the lowest states are too close to rank with confidence. One of them has no moments, and the values are for another. DFT often gives a metal weak moments that the real one lacks, so this one's may not be real.", "No state is clearly lower than this one, of those found from seven collinear starts. The list's distances and energies, per Y, are from rougher runs with fewer k-points, on the structure relaxed from parallel spins. With the two compared states relaxed and with the full k-points, the best other state lies 1.6 meV per Y higher. One rougher run, whose opposed spins are slight within the atomic spheres, ended 1.4 meV per Y below parallel spins, and isn't counted among the other states."]}}